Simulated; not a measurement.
{"formula": "Sc2P3N7", "space_group": "P-42_1m", "property": "spin–orbit splittings at the band edges", "method": {"name": "r²SCAN with spin–orbit coupling", "program": "dft", "known_error": "In our tests on 11 semiconductors with no atom heavier than tellurium, r²SCAN's split-off energies were typically 5% under the measured ones (in Carrier and Wei, arXiv:cond-mat/0403409), while its gaps are usually too narrow, and its spin splittings have had only one test against measurement (Sakano et al., arXiv:1205.3005)."}, "notes": ["The bands, and so the gap, were made self-consistent with spin–orbit coupling, with no atom moved.", "Coordinates of k are in the reciprocal axes of the conventional cell.", "The remaining notes are on the crystal's structure and ground state.", "The gap in r²SCAN is typically 20 to 30% too narrow, by our tests."], "values": {"r²SCAN_gap_without_the_coupling_eV": 3.21, "r²SCAN_gap_with_the_coupling_eV": 3.21, "valence_top_at": "near k = (0.42, 0.42, 0.5)", "conduction_bottom_at": "Γ", "valence_spin_splitting_meV": 0, "conduction_spin_splitting_meV": 0, "conduction_spin_splitting_coefficient_α_eV_Å": "under 0.05"}, "structure": {"cell": {"a": 7.218, "c": 4.793}, "sites": [["Sc", "4e", 0.1567, 0.6567, 0.4794], ["P", "2a", 0, 0, 0], ["P", "4e", 0.3562, 0.8562, 0.0384], ["N", "2c", 0, 0.5, 0.8105], ["N", "4e", 0.359, 0.859, 0.7095], ["N", "8f", 0.0901, 0.1597, 0.801]], "relaxed_in": "r²SCAN", "starting_structure": "a guess, made by putting other elements into another crystal's structure, and relaxing or resizing it with learned potentials"}, "ground_state": {"method": "r²SCAN", "program": "dft", "energy_above_hull_meV_per_atom": 0, "magnetic_order": "none"}, "notes_on_the_results": {"notes": ["Without the coupling, neither edge is a threefold level that lies clear of the other bands, so no split-off energy is given.", "Spins at the valence edge: the band's two branches lie within 1 meV of each other. The edge lies 0.103 Å⁻¹ from A, where time reversal makes them meet, and 1.4 meV higher than the band there. That is more than the splitting, so the edge has been moved by something else, and no linear coefficient describes it.", "Spins at the conduction edge: the band's two branches lie within 1 meV of each other. Near Γ they have no splitting that is linear in k, or one with a coefficient under 0.05 eV Å."]}, "run_times": {"this_property": ["r²SCAN+SOC single point with band energies (24 atoms, 48 k-points, with a search for the band edges over many further k-points): 66 s on 16 vCPUs (AMD EPYC)."]}}